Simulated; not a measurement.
{"formula": "LiTiSi2O6", "space_group": "C2/c", "property": "shifts of the vibrations at Γ with pressure", "method": {"name": "harmonic modes at Γ, from force constants by displacements in r²SCAN+U, in cells with 2% less and more volume, with the shape and atoms relaxed, in the same magnetic order", "program": "The DFT code, with our own scripts for the modes and their slopes", "known_error": "We haven't tested a magnet's slopes against measurement, but in 14 insulators without moments, half of 62 measured slopes, all under 10 cm⁻¹ per GPa, were met within 0.4."}, "notes": ["A Grüneisen parameter is −d ln ν/d ln V, and a slope is that times the frequency over the bulk modulus, both at zero pressure and 0 K.", "Under 50 cm⁻¹ neither a Grüneisen parameter nor a slope counts as a value, since a small error in the forces can change them much.", "In our tests, two codes' Grüneisen parameters differed by up to 0.15 for lines above 170 cm⁻¹, and mostly by up to 0.4 for those from 90 to 150, and none under 90 was compared. For a line near 90 cm⁻¹ that pressure softens fast, they were −5.9 and −4.4.", "Polar modes are taken at their transverse frequencies.", "The cell's angles change too, so the axes' changes needn't add up to the volume's.", "Wavevectors q are in the reciprocal axes of the conventional cell.", "The remaining notes are on the crystal's structure and ground state.", "The measured crystal that matches it was made under high pressure, and may be only metastable at normal pressure.", "r²SCAN+U can choose the wrong magnetic order, or give one to a crystal that really has none.", "A U can give moments to a compound with one d electron that really has none, as it does the metal SrVO₃, and VO₂, whose ions really pair."], "caution": "Some of these results are doubtful; see the notes after them.", "structure": {"cell": {"a": 9.617, "b": 8.879, "c": 5.335, "beta": 109.93}, "sites": [["Li", "4e", 0, 0.2503, 0.25], ["Ti", "4e", 0, 0.5987, 0.25], ["Si", "8f", 0.1992, 0.088, 0.7266], ["O", "8f", 0.1193, 0.4159, 0.1586], ["O", "8f", 0.1255, 0.2513, 0.6558], ["O", "8f", 0.1433, -0.0079, 0.4498]], "relaxed_in": "r²SCAN+U (U = 1.4 eV on Ti)", "starting_structure": "a measured one from the Crystallography Open Database"}, "values": {"highest_mode_slope_cm-1_per_GPa": 4.0, "highest_mode_gruneisen_parameter": 0.44, "least_gruneisen_parameter_of_modes_from_50_cm-1": null, "modes": [{"frequency_cm-1": 48, "symmetry": "Bu", "allowed_in": "infrared", "gruneisen_parameter": null, "slope_cm-1_per_GPa": null, "kinetic_energy_and_motion": "O 95%"}, {"frequency_cm-1": 90, "symmetry": "Ag", "allowed_in": "Raman", "gruneisen_parameter": null, "slope_cm-1_per_GPa": null, "kinetic_energy_and_motion": "O 87%"}, {"frequency_cm-1": 134, "symmetry": "Bg", "allowed_in": "Raman", "gruneisen_parameter": 0.5, "slope_cm-1_per_GPa": 0.6, "kinetic_energy_and_motion": "O 58%, Si 34%"}, {"frequency_cm-1": 149, "symmetry": "Bu", "allowed_in": "infrared", "gruneisen_parameter": 2.3, "slope_cm-1_per_GPa": 2.8, "kinetic_energy_and_motion": "Ti 42%, O 33%"}, {"frequency_cm-1": 164, "symmetry": "Bg", "allowed_in": "Raman", "gruneisen_parameter": 0.9, "slope_cm-1_per_GPa": 1.3, "kinetic_energy_and_motion": "O 56%, Ti 36%"}, {"frequency_cm-1": 182, "symmetry": "Ag", "allowed_in": "Raman", "gruneisen_parameter": 0.79, "slope_cm-1_per_GPa": 1.2, "kinetic_energy_and_motion": "O 48%, Si 37%"}, {"frequency_cm-1": 186, "symmetry": "Au", "allowed_in": "infrared", "gruneisen_parameter": -0.49, "slope_cm-1_per_GPa": -0.8, "kinetic_energy_and_motion": "O 70%"}, {"frequency_cm-1": 207, "symmetry": "Ag", "allowed_in": "Raman", "gruneisen_parameter": 0.8, "slope_cm-1_per_GPa": 1.4, "kinetic_energy_and_motion": "O 47%, Si 34%, Ti 19%"}, {"frequency_cm-1": 226, "symmetry": "Bg", "allowed_in": "Raman", "gruneisen_parameter": 0.61, "slope_cm-1_per_GPa": 1.1, "kinetic_energy_and_motion": "O 55%, Ti 22%, Li 21%"}, {"frequency_cm-1": 249, "symmetry": "Bg", "allowed_in": "Raman", "gruneisen_parameter": 2.33, "slope_cm-1_per_GPa": 4.8, "kinetic_energy_and_motion": "Li 51%, Ti 24%, O 19%"}, {"frequency_cm-1": 250, "symmetry": "Ag", "allowed_in": "Raman", "gruneisen_parameter": 0.92, "slope_cm-1_per_GPa": 1.9, "kinetic_energy_and_motion": "O 50%, Ti 27%"}, {"frequency_cm-1": 252, "symmetry": "Bu", "allowed_in": "infrared", "gruneisen_parameter": 0.89, "slope_cm-1_per_GPa": 1.9, "kinetic_energy_and_motion": "O 75%"}, {"frequency_cm-1": 270, "symmetry": "Bu", "allowed_in": "infrared", "gruneisen_parameter": 0.47, "slope_cm-1_per_GPa": 1.1, "kinetic_energy_and_motion": "O 42%, Li 26%, Ti 24%"}, {"frequency_cm-1": 279, "symmetry": "Au", "allowed_in": "infrared", "gruneisen_parameter": 1.57, "slope_cm-1_per_GPa": 3.6, "kinetic_energy_and_motion": "O 66%, Li 17%"}, {"frequency_cm-1": 285, "symmetry": "Bg", "allowed_in": "Raman", "gruneisen_parameter": 1.29, "slope_cm-1_per_GPa": 3.1, "kinetic_energy_and_motion": "O 53%, Ti 22%, Li 18%"}, {"frequency_cm-1": 289, "symmetry": "Au", "allowed_in": "infrared", "gruneisen_parameter": 0.26, "slope_cm-1_per_GPa": 0.6, "kinetic_energy_and_motion": "O 45%, Li 35%, Si 16%"}, {"frequency_cm-1": 296, "symmetry": "Bg", "allowed_in": "Raman", "gruneisen_parameter": 1.83, "slope_cm-1_per_GPa": 4.5, "kinetic_energy_and_motion": "O 62%, Ti 23%"}, {"frequency_cm-1": 304, "symmetry": "Ag", "allowed_in": "Raman", "gruneisen_parameter": 1.24, "slope_cm-1_per_GPa": 3.1, "kinetic_energy_and_motion": "O 47%, Li 35%"}, {"frequency_cm-1": 304, "symmetry": "Bu", "allowed_in": "infrared", "gruneisen_parameter": 2.56, "slope_cm-1_per_GPa": 6.5, "kinetic_energy_and_motion": "Li 61%, O 32%"}, {"frequency_cm-1": 317, "symmetry": "Bg", "allowed_in": "Raman", "gruneisen_parameter": 1.7, "slope_cm-1_per_GPa": 4.5, "kinetic_energy_and_motion": "O 58%, Ti 26%"}, {"frequency_cm-1": 328, "symmetry": "Ag", "allowed_in": "Raman", "gruneisen_parameter": 1.29, "slope_cm-1_per_GPa": 3.5, "kinetic_energy_and_motion": "O 51%, Li 44%"}, {"frequency_cm-1": 334, "symmetry": "Au", "allowed_in": "infrared", "gruneisen_parameter": 1.1, "slope_cm-1_per_GPa": 3.1, "kinetic_energy_and_motion": "O 62%, Ti 16%, Li 15%"}, {"frequency_cm-1": 347, "symmetry": "Bg", "allowed_in": "Raman", "gruneisen_parameter": 0.93, "slope_cm-1_per_GPa": 2.7, "kinetic_energy_and_motion": "O 36%, Li 35%, Si 21%"}, {"frequency_cm-1": 352, "symmetry": "Bu", "allowed_in": "infrared", "gruneisen_parameter": 0.78, "slope_cm-1_per_GPa": 2.3, "kinetic_energy_and_motion": "Li 35%, O 34%, Ti 21%"}, {"frequency_cm-1": 373, "symmetry": "Bg", "allowed_in": "Raman", "gruneisen_parameter": 1.54, "slope_cm-1_per_GPa": 4.8, "kinetic_energy_and_motion": "O 66%, Li 31%"}, {"frequency_cm-1": 384, "symmetry": "Bu", "allowed_in": "infrared", "gruneisen_parameter": 0.53, "slope_cm-1_per_GPa": 1.7, "kinetic_energy_and_motion": "O 45%, Li 35%"}, {"frequency_cm-1": 386, "symmetry": "Au", "allowed_in": "infrared", "gruneisen_parameter": 0.94, "slope_cm-1_per_GPa": 3.0, "kinetic_energy_and_motion": "O 69%, Si 20%"}, {"frequency_cm-1": 392, "symmetry": "Ag", "allowed_in": "Raman", "gruneisen_parameter": 1.11, "slope_cm-1_per_GPa": 3.6, "kinetic_energy_and_motion": "O 77%"}, {"frequency_cm-1": 397, "symmetry": "Au", "allowed_in": "infrared", "gruneisen_parameter": 0.6, "slope_cm-1_per_GPa": 2.0, "kinetic_energy_and_motion": "O 73%, Li 17%"}, {"frequency_cm-1": 400, "symmetry": "Ag", "allowed_in": "Raman", "gruneisen_parameter": 1.07, "slope_cm-1_per_GPa": 3.6, "kinetic_energy_and_motion": "O 88%"}, {"frequency_cm-1": 408, "symmetry": "Bu", "allowed_in": "infrared", "gruneisen_parameter": 1.14, "slope_cm-1_per_GPa": 3.9, "kinetic_energy_and_motion": "O 83%"}, {"frequency_cm-1": 461, "symmetry": "Bu", "allowed_in": "infrared", "gruneisen_parameter": 0.44, "slope_cm-1_per_GPa": 1.7, "kinetic_energy_and_motion": "O 72%, Si 17%"}, {"frequency_cm-1": 468, "symmetry": "Au", "allowed_in": "infrared", "gruneisen_parameter": 0.68, "slope_cm-1_per_GPa": 2.7, "kinetic_energy_and_motion": "O 68%, Si 24%"}, {"frequency_cm-1": 476, "symmetry": "Bg", "allowed_in": "Raman", "gruneisen_parameter": 0.68, "slope_cm-1_per_GPa": 2.7, "kinetic_energy_and_motion": "O 40%, Si 23%, Ti 19%"}, {"frequency_cm-1": 497, "symmetry": "Ag", "allowed_in": "Raman", "gruneisen_parameter": 0.48, "slope_cm-1_per_GPa": 2.0, "kinetic_energy_and_motion": "O 81%, Si 19%"}, {"frequency_cm-1": 505, "symmetry": "Bg", "allowed_in": "Raman", "gruneisen_parameter": 0.61, "slope_cm-1_per_GPa": 2.6, "kinetic_energy_and_motion": "O 91%"}, {"frequency_cm-1": 506, "symmetry": "Au", "allowed_in": "infrared", "gruneisen_parameter": 0.79, "slope_cm-1_per_GPa": 3.3, "kinetic_energy_and_motion": "O 60%, Si 29%"}, {"frequency_cm-1": 513, "symmetry": "Bu", "allowed_in": "infrared", "gruneisen_parameter": 0.36, "slope_cm-1_per_GPa": 1.6, "kinetic_energy_and_motion": "O 45%, Si 31%"}, {"frequency_cm-1": 544, "symmetry": "Au", "allowed_in": "infrared", "gruneisen_parameter": 0.47, "slope_cm-1_per_GPa": 2.1, "kinetic_energy_and_motion": "O 95%"}, {"frequency_cm-1": 567, "symmetry": "Ag", "allowed_in": "Raman", "gruneisen_parameter": 0.38, "slope_cm-1_per_GPa": 1.8, "kinetic_energy_and_motion": "O 53%, Si 34%"}, {"frequency_cm-1": 572, "symmetry": "Bg", "allowed_in": "Raman", "gruneisen_parameter": 0.65, "slope_cm-1_per_GPa": 3.1, "kinetic_energy_and_motion": "O 63%, Si 25%"}, {"frequency_cm-1": 630, "symmetry": "Bu", "allowed_in": "infrared", "gruneisen_parameter": 0.52, "slope_cm-1_per_GPa": 2.8, "kinetic_energy_and_motion": "O 51%, Si 44%"}, {"frequency_cm-1": 672, "symmetry": "Ag", "allowed_in": "Raman", "gruneisen_parameter": 0.67, "slope_cm-1_per_GPa": 3.8, "kinetic_energy_and_motion": "O 64%, Si 34%"}, {"frequency_cm-1": 778, "symmetry": "Au", "allowed_in": "infrared", "gruneisen_parameter": 0.32, "slope_cm-1_per_GPa": 2.1, "kinetic_energy_and_motion": "Si 87%; stretches Si–O"}, {"frequency_cm-1": 781, "symmetry": "Bg", "allowed_in": "Raman", "gruneisen_parameter": 0.54, "slope_cm-1_per_GPa": 3.5, "kinetic_energy_and_motion": "Si 84%, O 16%; stretches Si–O"}, {"frequency_cm-1": 834, "symmetry": "Bg", "allowed_in": "Raman", "gruneisen_parameter": 0.91, "slope_cm-1_per_GPa": 6.3, "kinetic_energy_and_motion": "O 78%, Si 21%; stretches Si–O"}, {"frequency_cm-1": 856, "symmetry": "Au", "allowed_in": "infrared", "gruneisen_parameter": 0.86, "slope_cm-1_per_GPa": 6.1, "kinetic_energy_and_motion": "O 77%, Si 22%; stretches Si–O"}, {"frequency_cm-1": 867, "symmetry": "Bu", "allowed_in": "infrared", "gruneisen_parameter": 0.75, "slope_cm-1_per_GPa": 5.5, "kinetic_energy_and_motion": "O 64%, Si 36%; stretches Si–O"}, {"frequency_cm-1": 928, "symmetry": "Ag", "allowed_in": "Raman", "gruneisen_parameter": 0.73, "slope_cm-1_per_GPa": 5.7, "kinetic_energy_and_motion": "O 58%, Si 41%; stretches Si–O"}, {"frequency_cm-1": 955, "symmetry": "Bg", "allowed_in": "Raman", "gruneisen_parameter": 0.89, "slope_cm-1_per_GPa": 7.1, "kinetic_energy_and_motion": "O 59%, Si 40%; stretches Si–O"}, {"frequency_cm-1": 978, "symmetry": "Bu", "allowed_in": "infrared", "gruneisen_parameter": 0.71, "slope_cm-1_per_GPa": 5.8, "kinetic_energy_and_motion": "O 62%, Si 37%; stretches Si–O"}, {"frequency_cm-1": 1003, "symmetry": "Au", "allowed_in": "infrared", "gruneisen_parameter": 0.61, "slope_cm-1_per_GPa": 5.1, "kinetic_energy_and_motion": "O 67%, Si 33%; stretches Si–O"}, {"frequency_cm-1": 1023, "symmetry": "Ag", "allowed_in": "Raman", "gruneisen_parameter": 0.64, "slope_cm-1_per_GPa": 5.5, "kinetic_energy_and_motion": "O 73%, Si 27%; stretches Si–O"}, {"frequency_cm-1": 1033, "symmetry": "Bu", "allowed_in": "infrared", "gruneisen_parameter": 0.5, "slope_cm-1_per_GPa": 4.3, "kinetic_energy_and_motion": "O 76%, Si 24%; stretches Si–O"}, {"frequency_cm-1": 1041, "symmetry": "Ag", "allowed_in": "Raman", "gruneisen_parameter": 0.56, "slope_cm-1_per_GPa": 4.8, "kinetic_energy_and_motion": "O 75%, Si 24%; stretches Si–O"}, {"frequency_cm-1": 1089, "symmetry": "Au", "allowed_in": "infrared", "gruneisen_parameter": 0.46, "slope_cm-1_per_GPa": 4.2, "kinetic_energy_and_motion": "O 88%; stretches Si–O"}, {"frequency_cm-1": 1093, "symmetry": "Bg", "allowed_in": "Raman", "gruneisen_parameter": 0.44, "slope_cm-1_per_GPa": 4.0, "kinetic_energy_and_motion": "O 89%; stretches Si–O"}], "bulk_modulus_GPa": 120, "percent_change_of_axes_for_1_percent_of_volume": {"a": 0.44, "b": 0.34, "c": 0.31}}, "ground_state": {"method": "r²SCAN+U", "program": "dft", "energy_above_hull_meV_per_atom": 0, "magnetic_order": "ferromagnetic", "kind_of_order_is_decided_in_this_method": false}, "notes_on_the_results": {"notes": ["The lines at 48 and 90 cm⁻¹ move too unevenly on the two sides to have a single slope. Squeezing and stretching give Grüneisen parameters of −7.90 and −23.42 at 48 cm⁻¹; 1.49 and −2.41 at 90 cm⁻¹. Any other figure for such a line is the mean of the two sides', and counts as no value.", "Its harmonic spectrum, by frozen waves, has a mode of 79i cm⁻¹ at the zone-boundary point q = (1, 0, 0), so the crystal may distort at 0 K, and all of this is for the undistorted structure.", "The remaining notes are on the crystal's structure and ground state.", "The magnetic order is undecided, since the lowest states are too close to rank with confidence."]}, "run_times": {"this_property": ["r²SCAN+U relaxation in a fixed cell, 9 runs (20 atoms, 175 k-points, spin-polarised): from 31 s (2 steps) to 62 s (7 steps) on 16 vCPUs (AMD EPYC), summing to 6.3 min.", "r²SCAN+U finite-difference Γ-point phonons with their ground state, 3 runs (20 atoms, 75 k-points, spin-polarised): 8.3 to 14 min each on 16 vCPUs, summing to 31 min.", "Together these used 9.9 vCPU-hours."]}}